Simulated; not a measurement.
{"formula": "TlAuBr2Cl2", "space_group": "C2/c", "property": "refractive index and optical absorption", "method": {"name": "r²SCAN+rVV10 by independent particles, moved to HSE06's gap, without excitons, local fields, phonons or spin–orbit coupling", "program": "dft", "known_error": "In our tests on 54 crystals with direct gaps over 1.2 eV, it missed the refractive index measured below the gap by 3% on average, while Abbe numbers were about a quarter too high, and absorption near the edge was often only half the measured."}, "notes": ["If p, d or f levels of Tl and Au form a band edge, spin–orbit coupling mixes them, which can brighten a weak or forbidden transition, though not one that parity forbids.", "The onsets share the error of HSE06's gap. In our tests on 150 semiconductors to which it gave 1 to 4 eV, HSE06 missed the measured gap by 0.3 eV on average, and was up to about 1 eV too narrow in ionic ones.", "In our tests on five halides of Tl or Pb, HSE06's gap with the coupling was 0.4 to 1.0 eV narrower than the measured one.", "Coordinates of k are in the reciprocal axes of the conventional cell.", "The remaining notes are on the crystal's structure and ground state.", "In our tests on compounds of Rh, Ir, Pd, Pt or Au with oxygen or a halogen, the gap in r²SCAN+rVV10 was typically 30 to 50% narrower than HSE06's, which may itself be too wide."], "values": {"refractive_index_at_long_wavelengths": 2.34, "electronic_permittivity": 5.48, "refractive_index_at_589_nm": 2.75, "refractive_index_at_589_nm_by_polarisation": {"nearly perpendicular to the bc plane": 2.58, "at 10° from c": 2.65, "along b": 2.99}, "birefringence_at_long_wavelengths": 0.17, "birefringence_at_589_nm": 0.415, "abbe_number": null, "onset_of_direct_absorption_at_1_per_μm_eV": 2.38, "onset_above_band_gap_eV": 0.0, "onset_of_direct_absorption_at_10_per_μm_eV": 2.41, "direct_absorption_at_589_nm_per_μm": 0, "efficiency_of_an_ideal_solar_cell_0.5_μm_thick_by_direct_absorption_percent": 14.9}, "structure": {"cell": {"a": 12.261, "b": 5.815, "c": 9.849, "beta": 102.13}, "sites": [["Tl", "4e", 0, 0.2214, 0.25], ["Au", "4c", 0.25, 0.25, 0], ["Br", "8f", 0.2309, 0.0746, 0.6531], ["Cl", "8f", 0.059, 0.2653, 0.931]], "relaxed_in": "r²SCAN+rVV10", "starting_structure": "a calculated one, made by putting other elements into a structure from the Materials Project or the Crystallography Open Database and relaxing it with the learned potential PET-OMat"}, "ground_state": {"method": "r²SCAN+rVV10", "program": "dft", "energy_above_hull_meV_per_atom": 0, "magnetic_order": "none"}, "notes_on_the_results": {"notes": ["Every transition is moved up by 0.70 eV, which makes the least direct gap 2.38 eV, as in HSE06. That is also its band gap.", "The transition across r²SCAN+rVV10's least direct gap, at the zone-boundary point k = (1, 0, 0), is forbidden or nearly so: its Kane energy 2|p|²/m is under 0.01 eV. The first transition at that point whose mean Kane energy is 1 eV or more lies 0.27 eV higher. But absorption is strong just above that gap, so the transition across the least direct gap doesn't describe the edge.", "Up to 9 eV, the mean ε₂, smoothed by 0.1 eV, has peaks of 6.7 at 2.7 eV, 4.1 at 5.4 eV and 6.4 at 7.0 eV.", "The mean index rises by 0.7647 from 656 to 486 nm, for an Abbe number of 2.3, which doesn't count, since the crystal absorbs at or near those wavelengths.", "Sunlight (AM1.5G) offers 7.8 mA/cm² above the band gap of 2.38 eV, of which a film 500 nm thick on a mirror, with no reflection at its front, absorbs 7.8. With only the radiative loss of a perfect absorber with that gap, a film's efficiency would be 14.9%."]}, "run_times": {"this_property": ["HSE06 single point with band energies (12 atoms, 30 k-points, bands at 8 k-points): 17 s on 16 vCPUs (AMD EPYC).", "r²SCAN+rVV10 single point with independent-particle optics (12 atoms, 60 k-points, 121 bands, k·p interpolation between the k-points): 43 s on 4 vCPUs (AMD EPYC).", "r²SCAN+rVV10 single point with independent-particle optics (12 atoms, 60 k-points, 1 k-point for the optics, 23 empty bands): 24 s on 4 vCPUs (AMD EPYC).", "Together these used 9.0 vCPU-minutes."]}}